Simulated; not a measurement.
{"formula": "CaB12H12", "space_group": "C2/c", "property": "refractive index and optical absorption", "method": {"name": "r²SCAN by independent particles, moved to HSE06's gap, without excitons, local fields, phonons or spin–orbit coupling", "program": "dft", "known_error": "In our tests on 54 crystals with direct gaps over 1.2 eV, it missed the refractive index measured below the gap by 3% on average, while Abbe numbers were about a quarter too high, and absorption near the edge was often only half the measured."}, "notes": ["The onsets share the error of HSE06's gap. In our tests on 19 crystals other than halides to which it gave over 6 eV, HSE06 missed the measured gap, mostly an edge of absorption, by 0.65 eV on average, and was usually too narrow.", "The remaining notes are on the crystal's structure and ground state.", "The gap in r²SCAN is typically 20 to 30% too narrow, by our tests."], "values": {"refractive_index_at_long_wavelengths": 1.83, "electronic_permittivity": 3.34, "refractive_index_at_589_nm": 1.86, "refractive_index_at_589_nm_by_polarisation": {"nearly perpendicular to the ab plane": 1.84, "along b": 1.87, "at 3° from a": 1.87}, "birefringence_at_long_wavelengths": 0.025, "birefringence_at_589_nm": 0.027, "abbe_number": 40, "onset_of_direct_absorption_at_1_per_μm_eV": 6.63, "onset_above_band_gap_eV": 0.25, "onset_of_direct_absorption_at_10_per_μm_eV": 6.93, "direct_absorption_at_589_nm_per_μm": 0, "efficiency_of_an_ideal_solar_cell_0.5_μm_thick_by_direct_absorption_percent": 0.0}, "structure": {"cell": {"a": 6.923, "b": 12.484, "c": 10.692, "beta": 90.61}, "sites": [["Ca", "4e", 0, 0.1703, 0.25], ["B", "8f", 0.0371, 0.163, 0.9066], ["B", "8f", 0.083, 0.0486, 0.8133], ["B", "8f", 0.0837, 0.2783, 0.8137], ["B", "8f", 0.1558, 0.2337, 0.6639], ["B", "8f", 0.1586, 0.0917, 0.6622], ["B", "8f", 0.2306, 0.163, 0.7995], ["H", "8f", 0.0679, 0.1628, 0.0167], ["H", "8f", 0.1055, 0.3378, 0.1625], ["H", "8f", 0.1448, 0.3599, 0.8573], ["H", "8f", 0.1481, 0.0309, 0.3612], ["H", "8f", 0.2297, 0.4575, 0.3987], ["H", "8f", 0.2347, 0.2155, 0.3988]], "relaxed_in": "r²SCAN", "starting_structure": "a calculated one from the Materials Project"}, "ground_state": {"method": "r²SCAN", "program": "dft", "energy_above_hull_meV_per_atom": 0, "magnetic_order": "none"}, "notes_on_the_results": {"notes": ["Every transition is moved up by 0.83 eV, which makes the least direct gap 6.39 eV, as in HSE06. That is also its band gap, to within 0.02 eV.", "The transition across r²SCAN's least direct gap, at Γ, is weak: its Kane energy 2|p|²/m is 0.23 eV, as a mean over polarisations. The first transition at that point whose mean Kane energy is 1 eV or more lies 0.56 eV higher.", "Some polarisation reaches 1 per μm at 6.50 eV, and at 6.76 eV all of them do, a spread of 0.26 eV. The first polarisation lies at 41° from a and the last along b, 90° apart.", "Up to 13 eV, the mean ε₂, smoothed, has peaks of 6.1 at 7.6 eV, 6.2 at 8.9 eV and 5.0 at 11.2 eV."]}, "run_times": {"this_property": ["HSE06 single point with band energies (50 atoms, 18 k-points, bands at 5 k-points): 31 s on 16 vCPUs (AMD EPYC).", "r²SCAN single point with independent-particle optics, 2 runs (50 atoms, 45 k-points): 12 s (1 k-point for the optics, 95 empty bands) and 3.2 min (133 empty bands) on 16 vCPUs (AMD EPYC).", "Together these used 62 vCPU-minutes."]}}